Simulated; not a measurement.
{"subject": "Diffusion of one W adatom on Au(100)", "series": ["Adatoms on Au(100), in which the adatom changes", "W adatoms on metals' fcc (100) faces, in which the substrate's metal changes"], "substrate": "The cell has Au₈₀ and one adatom, in 11.60 × 11.60 Å at 90°, and is 23.7 Å high. It was cut from the fcc crystal (a = 4.101 Å in r²SCAN+rVV10), with close-packed rows along x, and its lowest 32 atoms are held. The clean slab was relaxed in each semilocal method, also from one random shake, which found nothing lower by over 0.02 eV. No other reconstruction was tried, whatever the real face does.", "method": {"r²SCAN+rVV10": "Plane-wave PAW in the DFT code, with a cutoff of 450 eV (the middle of a smooth one), 3 × 3 k-points centred on Γ, Gaussian smearing of 0.15 eV extrapolated to zero, and a dipole correction. Spin is collinear, with a free moment. Each site and saddle is converged to 0.03 eV/Å on DFT's own forces, and each saddle's DFT curvature along its path is negative or nearly zero, unless a doubt says otherwise. Forces had an SCF tolerance of 1e-6 eV an atom, which is looser than the default. Each energy had the default, and the program's search for lower electronic states.", "PBEsol": "Converged in the same way at its own lattice constant (-0.4%), with a cutoff of 420 eV. Its points began at r²SCAN+rVV10's, and it had no search of its own for other sites or paths.", "RPBE": "Converged in the same way at its own lattice constant (+2.4%), with a cutoff of 420 eV. Its points began at r²SCAN+rVV10's, and it had no search of its own for other sites or paths.", "search": "The learned potential PET-MAD-S v1.6.0 and then PET-OMAD-S v1.0.0, corrected to this case's 5 r²SCAN+rVV10 points, proposed the structures. From 5 unlike places it found 0 sites and traced 0 paths between sites. Exchange with the surface's atoms isn't covered. Every energy here is DFT's, but which sites a saddle joins, and the stability of each point in other directions, rest on that corrected potential.", "left_out": "The energies have no zero-point or thermal part, and no spin–orbit coupling. The cell is neutral, and the surface has no defects but those named."}, "known_errors": ["Against 87 measured barriers on flat faces, mostly of metals, r²SCAN+rVV10's median error is 26% (0.08 eV), more often too high than too low, which misses our mark of 20%. Between cases that share an adatom or a substrate and differ by over 0.1 eV, it has the right order in 169 of 186 pairs, with a mean error of 47% of the mean difference. The measurements have errors too, and those of different laboratories sometimes differ severalfold. On the 67 that all three have, the median errors are 25% in r²SCAN+rVV10, 26% in PBEsol and 19% in RPBE.", "Against 26 measured adsorption energies of metal atoms, nearly all on metals, r²SCAN+rVV10's median error is 26% (0.53 eV; always guessing the measured median gives 15%), and it binds too strongly in 21. That misses our mark of 10%.", "A harder search from other starts, begun on another potential, was made for 24 random cases of this sort. It changed none of 31 barriers by over 0.03 eV, and 2 more had a value in only one of the searches. Rearranged structures are only met by chance, and it met one over 0.1 eV below the usual search's lowest in 1 of those cases. In one its lowest site was 1.6 eV (20%) higher.", "In 15 random cases on flat metals, two more layers with a finer k-mesh and more vacuum changed barriers by a mean of 0.01 eV (2% of their mean size) and at most 0.03 eV, and adsorption energies by a mean of 0.04 eV (1% or less of their mean size) and at most 0.14 eV. In 1 case the larger cell gave no barrier. In one more the two cells' lowest sites were unlike structures, 2.8 eV apart.", "In 11 random cases on flat metals, a wider cell changed barriers by a mean of 0.01 eV (3% of their mean size) and at most 0.07 eV, and adsorption energies by a mean of 0.04 eV (1% of their mean size) and at most 0.11 eV. In one more the two cells' lowest sites were unlike structures, 1.1 eV apart."], "meanings": "An adsorption energy is from the clean slab and the free atom, and is negative where the atom binds. A barrier for hopping is the highest saddle on the lowest route that was found from the adatom's lowest site to a copy of it, less that site's energy. A structure counts as rearranged, and not as a site, if an atom of the slab has left its place, or if the adatom lies over 2 Å below where it would touch the slab from above (by covalent radii).", "energies_eV": {"adsorption energy in the rearranged structure": {"r²SCAN+rVV10": -5.086, "PBEsol": -6.004, "RPBE": -4.73}}, "not_found": ["r²SCAN+rVV10 has no barrier for hopping in the easiest direction, as the starts that were followed sank or reacted on the learned potential. That is no proof that DFT has no site on the surface."], "agreement_between_methods": ["They agree on the sign of each energy that more than one of them gives."], "sites_and_saddles_in_r²SCAN+rVV10": {"rearranged structure": {"nearest_neighbours_A": "1 Au at 2.60, 1 Au at 2.75, 1 Au at 2.77, 3 Au at 2.78, 1 Au at 2.79, 2 Au at 2.96", "height_over_the_clean_slab's_outermost_atom_A": -0.17, "most_displaced_atom_of_the_slab": "Au, by 2.50 Å, with its neighbours 1 W at 2.60, 2 Au at 2.73, 1 Au at 2.81 Å", "adatom's_Bader_charge_e": 1.15, "adatom's_Hirshfeld_moment_muB": 1.99, "cell's_moment_muB": 2.87, "change_in_the_work_function_eV": -0.08, "atoms_around_the_adatom_A": "W 0.00 0.00 0.00; Au 1.30 1.30 1.83; Au 1.45 1.45 -1.84; Au -2.77 0.01 0.20; Au 0.01 -2.77 0.20; Au 1.46 -1.44 -1.88; Au -1.44 1.46 -1.88; Au -1.44 -1.44 -1.90; Au -0.18 2.95 0.23; Au 2.95 -0.18 0.24; Au 0.00 0.00 -3.95; Au -2.89 -2.89 0.19; Au 2.94 2.94 0.23; Au 2.90 -2.99 0.20; Au -2.99 2.90 0.20"}}, "clean_surface": {"work_function_eV": {"r²SCAN+rVV10": 5.12, "PBEsol": 5.16, "RPBE": 4.89}, "top_layer's_d_band_centre_from_the_Fermi_level_eV": {"r²SCAN+rVV10": {"Au": -3.55}}}, "free_atom": {"moment_muB": {"r²SCAN+rVV10": 6.0, "PBEsol": 6.0, "RPBE": 6.0}, "note": "Each is that method's lowest state, while the real atom has 4 unpaired electrons (by ASE's table)."}, "run_times": ["r²SCAN+rVV10 relaxation of a bulk metal in the DFT code (1 atoms): 8 s on 8 vCPUs (AMD EPYC).", "r²SCAN+rVV10 relaxation of a clean slab (80 atoms): 464 s on 16 vCPUs (AMD EPYC).", "search for sites and paths on the learned potential PET-MAD-S v1.6.0 (81 atoms): 162 s on 8 vCPUs (AMD EPYC).", "r²SCAN+rVV10 single points that steer the search in the DFT code, 2 runs (81 atoms): 14 to 27 s each on one H100.", "search for sites and paths on the learned potential PET-OMAD-S v1.0.0, corrected to the DFT points so far, 3 runs (81 atoms): 32 to 67 s each on 8 vCPUs (Intel Xeon).", "r²SCAN+rVV10 points that settle a minimum, and its search for lower states, in the DFT code (81 atoms): 41 s on one H100.", "r²SCAN+rVV10 single point of a clean slab, with the search for lower states, in the DFT code (80 atoms): 709 s on 16 vCPUs (Intel Xeon).", "r²SCAN+rVV10 states of a free atom in the DFT code (1 atoms): 31 s on 8 vCPUs (AMD EPYC).", "PBEsol relaxation of a bulk metal in the DFT code (1 atoms): 7 s on 8 vCPUs (AMD EPYC).", "PBEsol relaxation of a clean slab, 2 runs (80 atoms): 29 to 380 s each on 16 vCPUs (AMD EPYC, Intel Xeon).", "PBEsol single point of a clean slab, with the search for lower states, in the DFT code (80 atoms): 315 s on 16 vCPUs (Intel Xeon).", "PBEsol states of a free atom in the DFT code (1 atoms): 13 s on 8 vCPUs (AMD EPYC).", "PBEsol points that settle a minimum, and its search for lower states, in the DFT code (81 atoms): 46 s on one H100.", "RPBE relaxation of a bulk metal in the DFT code (1 atoms): 7 s on 8 vCPUs (AMD EPYC).", "RPBE relaxation of a clean slab, 2 runs (80 atoms): 28 to 1,158 s each on 16 vCPUs (AMD EPYC, Intel Xeon).", "RPBE single point of a clean slab, with the search for lower states, in the DFT code (80 atoms): 595 s on 16 vCPUs (Intel Xeon).", "RPBE states of a free atom in the DFT code (1 atoms): 13 s on 8 vCPUs (AMD EPYC).", "RPBE points that settle a minimum, and its search for lower states, in the DFT code (81 atoms): 53 s on one H100."]}